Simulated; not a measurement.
{"formula": "NaZnSiO3(OH)", "space_group": "P2_12_12_1", "property": "Pockels effect", "method": {"name": "r²SCAN perturbation theory for χ⁽²⁾, the Raman tensors, the Born charges and the vibrations at Γ, in a clamped cell at 0 K and at low optical frequency", "program": "The DFT code, with our own scripts for combining those by Veithen, Gonze and Ghosez's formula", "known_error": "In our tests on ten bulk crystals with gaps over 1.5 eV in r²SCAN, a main entry was typically 16% from the measured one and 0.6 to 1.3 times it, but three or four times off against films of AlN and GaN, and other entries were rougher."}, "notes": ["r is in Voigt's notation, with x, y and z along a, b and c. Symmetry gives the entries that aren't listed, and all change sign in the inverted crystal.", "Each largest value is over all polarisations of the light and directions of the field. The field's sense, which isn't given, is the one that makes r positive, and its parts' signs follow that.", "A field E changes the refractive index n by −n³rE/2.", "The groups that contain hydrogen are held in one orientation here. In a real crystal such groups often turn or are disordered, which can average their share of the effect away.", "r²SCAN can make the gap of an oxide of Zn far too narrow and the electrons' response too large, as in our tests it made ZnO's d₃₃ three times what Zu et al. (arXiv:2304.14532) measured.", "The remaining notes are on the crystal's structure and ground state.", "The gap in r²SCAN is typically 20 to 30% too narrow, by our tests."], "caution": "Some of these results are doubtful; see the notes after them.", "values": {"largest_r_pm_per_V": 0.05, "largest_n3r_pm_per_V": 0.21, "largest_n3r_over_the_permittivity_along_the_field_pm_per_V": 0.03, "of_the_largest_r": {"light_polarised": "at θ = 45° from z and φ = 0° from x", "field": "along b", "electrons_part_pm_per_V": 0.05, "ions_part_pm_per_V": 0.0, "clamped_permittivity_along_the_field": 7.78, "vibrations_that_give_most": [{"frequency_cm-1": 166, "part_pm_per_V": -0.26, "kinetic_energy": "40% on O, 24% on Zn, 20% on Na and 16% on Si"}, {"frequency_cm-1": 121, "part_pm_per_V": 0.17, "kinetic_energy": "40% on Zn, 29% on O and 21% on Na"}]}, "r_pm_per_V": {"r52": 0.05, "r63": -0.03, "r41": -0.01}, "electrons_parts_pm_per_V": {"r52": 0.05, "r63": 0.05, "r41": 0.05}, "ions_parts_pm_per_V": {"r52": 0.0, "r63": -0.08, "r41": -0.06}, "refractive_indices_for_light_polarised": {"along a": 1.603, "along b": 1.631, "along c": 1.612}}, "structure": {"cell": {"a": 5.143, "b": 7.648, "c": 9.359}, "sites": [["Na", "4a", 0.0263, 0.2085, 0.3342], ["Zn", "4a", 0.0224, 0.1102, 0.9897], ["H", "4a", 0.0252, 0.2815, 0.6232], ["Si", "4a", 0.0111, 0.4853, 0.8386], ["O", "4a", 0.0815, 0.9625, 0.8263], ["O", "4a", 0.107, 0.1683, 0.5912], ["O", "4a", 0.1321, 0.832, 0.5691], ["O", "4a", 0.1752, 0.5187, 0.3501]], "relaxed_in": "r²SCAN", "starting_structure": "a calculated one from the Materials Project"}, "ground_state": {"method": "r²SCAN", "program": "dft", "energy_above_hull_meV_per_atom": 0, "magnetic_order": "none"}, "notes_on_the_results": {"notes": ["The electrons' response keeps r²SCAN's own gap, which is about 4.1 eV on its k-mesh, though a mesh can miss the band edges. The cell is clamped, as above its acoustic resonances, so the part that a piezoelectric strain adds is left out.", "The product n³r is largest for about the same light and field as r.", "The ratio of n³r to the clamped permittivity along the field is largest for about the same light and field as r.", "A proton lies in a short hydrogen bond, which harmonic vibrations describe poorly, so the ions' part is rough."]}, "run_times": {"this_property": ["r²SCAN DFPT Raman tensors and χ⁽²⁾ with their ground state (32 atoms, 12 k-points, 45-point k-mesh for the density and further k-points of its own for the field's response): 1.7 min on 16 vCPUs (Intel Xeon).", "r²SCAN DFPT Γ-point phonons, permittivity and Born charges with their ground state (32 atoms, 45 k-points, further k-points of its own for the field's response): 3.9 min on 16 vCPUs (Intel Xeon).", "Together these used 89 vCPU-minutes."]}}